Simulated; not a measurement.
{"material": "Fm-3m TiC(100) on P4/mmm TiAlN₂(001) [rock salt (100)]", "family": "joints between two conductors", "design": {"substrate": "TiAlN2", "film": "TiC", "fit": 1}, "method": "One abrupt interface between two stoichiometric slabs in vacuum, at 0 K, with the film strained to the substrate. Indices are on the axes of each space group's standard setting. Each crystal was relaxed beforehand in r²SCAN+rVV10 in VASP. The learned potential PET-MAD ranked its faces and endings, and with D3 chose the arrangement, and but for magnetic metals and some other magnets set the film's thinning and inner displacements and each slab's far face, which DFT holds as they are. r²SCAN+rVV10 in our DFT code (PAW, 480 eV, dipole correction) relaxed up to 6 Å on each side of the interface, and the same atoms of each slab alone, for up to three pairs of endings. The values are those of the pair with the highest work of separation less the cost of its two cuts, which is the potential's less what the bare slabs gain in DFT.", "check_against_measurements": {"summary": "The works were compared with published values for 30 pairs. The 6 pairs of solid elements, whose values rest on estimated surface energies, were 0.27 J/m² off (root mean square), but the 24 of a metal on a carbide, nitride or boride, mostly measured as liquid drops and then raised by 28% (the median by which the solid metals' calculated surface energies exceed their liquids' measured surface tensions), were 1.3 J/m² too high on average, and their differences hardly beat predicting none (1.15 against 1.26 J/m²). The work functions of 41 faces, nearly all of elements, were 0.31 eV off, and 0.11 eV too low on average. Works between other compounds, and the distance, are unchecked. About a fifth of the library was added after this comparison: most of its magnets, ordered alloys and semimetals, every crystal of over 24 atoms, and those with Pr, Nd or a noble gas.", "properties": {"work of separation": {"bar": "missed, with an error in a change of 1.18 J/m², against a bar of 0.45 and 1.44 for predicting no change", "least_change_taken_as_resolved": "1.45 J/m²"}, "contact potential": {"bar": "missed, with an error in a change of 0.41 eV, against a bar of 0.30 and 0.82 for predicting no change", "least_change_taken_as_resolved": "0.45 eV"}}}, "warnings": ["Under this face, TiAlN₂'s ordered cell has planes with unlike shares of Al and Ti, where a random alloy's are alike. So its bare levels and the values belong to this ordering and ending, and needn't be the alloy's.", "TiAlN₂ is a small ordered cell, which stands for a crystal whose mixed atoms are usually disordered.", "Nothing tests how far the two crystals would react in time, or whether this interface could be grown. Other faces, endings or oxygen contents can give very different values."], "substrate": {"formula": "TiAlN2", "space_group": "P4/mmm", "lattice_lengths_A": [2.923, 2.923, 4.207], "face": "(001)", "cells_in_the_ending": 1, "outer_planes_before_relaxing": "TiN, AlN at 2.1 Å", "on_the_relaxed_bare_face": "each element's outermost atom lies at a depth of 0.0 Å for N, 0.0 Å for Ti and 2.1 Å for Al", "bare_work_function_eV": 1.64}, "film": {"formula": "TiC", "space_group": "Fm-3m", "lattice_lengths_A": [4.326, 4.326, 4.326], "face": "(100)", "cells_in_the_ending": 1, "outer_planes_before_relaxing": "TiC, TiC at 2.2 Å", "on_the_relaxed_bare_face": "each element's outermost atom lies at a depth of 0.0 Å for C and 0.1 Å for Ti", "note": "The lattice lengths are the unstrained crystal's, and the bare levels the strained film's.", "bare_work_function_eV": 4.51}, "fit": "1 cell of TiC(100) on 1 of TiAlN₂(001), with [01-1] along [100], in 8.5 Å² and 24 atoms; the film is strained by −4.4% and −4.4% in the plane and +2.2% along its normal", "values": {"work_of_separation_J_per_m2": 4.48, "shortest_distance_across_A": 2.06, "contact_potential_eV": 2.86}, "standard_errors": {}, "definitions": {"work_of_separation_J_per_m2": "The energy to part the interface into two relaxed slabs, with the film still strained.", "shortest_distance_across_A": "The shortest distance between an atom of the substrate and one of the film.", "contact_potential_eV": "The film's work function less the substrate's, on the bare faces that join."}, "search": ["the learned potential PET-MAD, with D3's dispersion, relaxed 32 placings of 2 pairs of endings, and has a work of separation of 4.83 J/m² for this one", "TiAlN₂ ends, before relaxing and in one cell of its face, in TiN, AlN at 2.1 Å", "TiC ends, before relaxing and in one cell of its face, in TiC, TiC at 2.2 Å", "TiAlN₂'s indices are on its ordered cell's axes, and its (001) is the (100) face of its parent rock salt"], "other_endings": ["in the same DFT with TiAlN₂ ending in AlN, TiN at 2.1 Å, which ranks 0.65 J/m² behind: contact potential +1.93 eV and work of separation 3.83 J/m², with a bare work function of 2.58 eV for TiAlN₂ and C–Al nearest across (its joined cell's furthest atom, of Al, moved 0.09 Å)"], "bonding": "shortest distance across 2.06 Å (C–Ti, the film's atom first); contacts within 1.17 times their covalent radii and 0.7 Å of both atoms' shortest: C–Ti 11.7 per nm² at 2.06 Å, Ti–N 11.7 per nm² at 2.32 Å", "structure": {"cell_A": [[2.923, 0.0, 0.0], [0.0, 2.923, 0.0], [0.0, 0.0, 38.4]], "symbols": "Al N Ti N Al N Ti N Al N Ti N Ti C Ti C Ti C Ti C Ti C Ti C", "substrate_atoms": 12, "positions_from_the_learned_potential_A": [[2.92, 0.0, 7.44], [1.46, 1.46, 7.35], [1.46, 1.46, 9.51], [2.92, 2.92, 9.52], [0.0, 0.0, 11.6], [1.46, 1.46, 11.6], [1.46, 1.46, 13.68], [0.0, 2.92, 13.66], [0.0, 2.92, 15.78], [1.46, 1.46, 15.73], [1.46, 1.46, 17.93], [0.0, 2.92, 17.77], [1.46, 1.46, 30.92], [0.0, 2.92, 31.05], [0.0, 2.92, 28.78], [1.46, 1.46, 28.81], [1.46, 1.46, 26.6], [0.0, 2.92, 26.62], [0.0, 2.92, 24.4], [1.46, 1.46, 24.41], [1.46, 1.46, 22.21], [0.0, 2.92, 22.2], [0.0, 2.92, 20.04], [1.46, 1.46, 20.0]], "relaxed_positions_A": [[2.92, 0.0, 7.44], [1.46, 1.46, 7.35], [1.46, 1.46, 9.51], [2.92, 2.92, 9.52], [0.0, 0.0, 11.6], [1.46, 1.46, 11.6], [1.46, 1.46, 13.69], [0.0, 2.92, 13.68], [0.0, 2.92, 15.83], [1.46, 1.46, 15.77], [1.46, 1.46, 18.01], [0.0, 2.92, 17.83], [1.46, 1.46, 31.01], [0.0, 2.92, 31.13], [0.0, 2.92, 28.87], [1.46, 1.46, 28.9], [1.46, 1.46, 26.68], [0.0, 2.92, 26.7], [0.0, 2.92, 24.49], [1.46, 1.46, 24.49], [1.46, 1.46, 22.3], [0.0, 2.92, 22.29], [0.0, 2.92, 20.14], [1.46, 1.46, 20.08]], "largest_force_eV_per_A": 0.018}, "run_times": ["structure search with the learned potential PET-MAD and D3 (24 atoms): 86 s on 16 vCPUs (AMD EPYC).", "r²SCAN+rVV10 relaxation of a slab in our DFT code, 5 runs (12 to 24 atoms): 17 to 55 s each on 16 vCPUs (AMD EPYC, Intel Xeon).", "r²SCAN+rVV10 single point of a slab in our DFT code, 5 runs (12 to 24 atoms): 9 to 32 s each on 16 vCPUs (AMD EPYC, Intel Xeon)."]}